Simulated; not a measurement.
{"formula": "Li2CuRhF8", "space_group": "Cmmm", "property": "orbital make-up of the electronic states", "method": {"name": "r²SCAN+U (U = 3 eV on Cu), with Löwdin's projections of the states", "program": "our DFT code", "known_error": "In our tests on eleven compounds of Cr to Ni, VASP's U, which acts on other orbitals than our DFT code's, gave the d states 1 to 9 points more of the valence edge, in one made the lowest empty state another band's, and moved the d states' centre up by up to 0.4 eV and the anion's p down by up to 0.6 in the five where those were compared, while another choice of orbitals often changes a share by 10 to 60% of itself."}, "notes": ["Our DFT code projects the states on free atoms' orbitals, made orthogonal by Löwdin's method, and our own script averages over energy, so counts and shares are approximate.", "A shell's centre is the mean energy of the middle 80% of its filled states, over all its element's atoms, and its marks are the means around their 10% and 90% points. Its count includes its share of the bonds, so a formally empty shell has one too.", "What a shell has below the lowest energy that is counted, as in the 2s bands of N, O and F, is left out, so its count can be short.", "Energies are from the valence-band top, and states are counted down to −12 eV. A shell may have gaps between its marks, so its centre is a mean and needn't be a level. Weight in a distant band can pull a mark far out, and the centre too.", "The U lowers the filled states of the shell that it acts on and raises the empty ones, so these figures depend on its size.", "The shares of the highest filled and the lowest empty state are means over any states that are degenerate with them. Those within 0.3 eV can differ, since a flatter band nearby can outweigh that state.", "The rest of the states lies in shells that aren't named, such as most elements' outer s, or in no orbital, as between the atoms. Most metals' empty p shells aren't projected on, so their neighbours' counts and shares take in part of that weight.", "The remaining notes are on the crystal's structure and ground state.", "r²SCAN+U can choose the wrong magnetic order, or give one to a crystal that really has none.", "Where Cu is beyond divalent, the gap and the moments can be false: r²SCAN with a U gave both to LaCuO₃, whose films are paramagnetic metals (Wang et al., arXiv:2504.07369, 2025)."], "caution": "The crystal's structure or ground state is in some doubt; see the notes after the results.", "structure": {"cell": {"a": 6.306, "b": 6.634, "c": 6.307}, "sites": [["Li", "4k", 0, 0, 0.2283], ["Cu", "2b", 0.5, 0, 0], ["Rh", "2c", 0.5, 0, 0.5], ["F", "4g", 0.2067, 0, 0], ["F", "4h", 0.2009, 0, 0.5], ["F", "8n", 0, 0.3058, 0.2715]], "relaxed_in": "r²SCAN+U (U = 3 eV on Cu)", "starting_structure": "a calculated one from the Alexandria database"}, "values": {"filled_shells": {"Cu 3d": {"electrons_per_atom": 9.1, "centre_eV": -2.94, "lower_mark_eV": -5.3, "upper_mark_eV": -1.1}, "Rh 4d": {"electrons_per_atom": 6.6, "centre_eV": -3.39, "lower_mark_eV": -6.5, "upper_mark_eV": -0.3}, "F 2p": {"electrons_per_atom": 5.6, "centre_eV": -3.54, "lower_mark_eV": -5.8, "upper_mark_eV": -1.4}}, "shares_within_0.3_eV_of_the_valence_band_top_percent": {"Rh 4d": 60, "F 2p": 38, "the rest": 2}, "shares_within_0.3_eV_of_the_conduction_band_bottom_percent": {"Rh 4d": 66, "F 2p": 32, "the rest": 1}, "shares_of_the_highest_filled_state_percent": {"Rh 4d": 58, "F 2p": 40, "the rest": 1}, "shares_of_the_lowest_empty_state_percent": {"Rh 4d": 68, "F 2p": 31, "the rest": 2}}, "ground_state": {"method": "r²SCAN+U", "program": "our DFT code", "energy_above_hull_meV_per_atom": 22, "magnetic_order": "antiferromagnetic", "kind_of_order_is_decided_in_this_method": false}, "notes_on_the_results": {"notes": ["The remaining notes are on the crystal's structure and ground state.", "The magnetic order is undecided, since the lowest states are too close to rank with confidence.", "The gap depends on the order: in r²SCAN+U and on the same k-points, another state, with a net moment of 2.0 μB per formula unit, has a gap that is 0.08 eV narrower.", "The electrons with a U may settle in several states, and this is the lowest that a search found in this cell.", "The crystal has moments on Rh, which has no U, and in our tests on such compounds the gap in r²SCAN+U was typically a third of HSE06's.", "The ground state leaves out spin–orbit coupling, which is strong on Rh, and can change or remove the moments, and with them the order and any gap."]}, "run_times": {"this_property": ["Our DFT code, r²SCAN+U single point with density of states (24 atoms, 140 k-points, 648-point k-mesh for the density of states, spin-polarised): 69 s on 16 vCPUs (Intel Xeon)."]}}